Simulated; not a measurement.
{"formula": "Y2CoGa", "space_group": "Amm2", "property": "magnetic ground state among collinear orders", "method": {"name": "r²SCAN", "program": "dft", "known_error": "On metals of V to Ni other than oxides and halides in our tests, it told rightly whether a magnet has a net moment or is an antiferromagnet in 82 of 96, made strong magnets' net moments 14% too large on average, and gave moments to 13 of 22 that have no magnetic order. Its competing phases and elements may have used any of our builds. Put on one zero, their energies agreed within 0.13 meV per atom in nine of ten, but about one magnetic run in fifty ended in another state."}, "notes": ["The moments are spins alone, and a site's is that within a sphere whose radius is about 0.4 of its atom's shortest bond.", "A label such as Y1 counts that element's sites, in the structure's order.", "Moments that are too large can reverse the polarisation's sign, as they do in iron.", "r²SCAN puts the magnetic metals Cr, Fe and Co too low in energy beside many of their compounds, so one that has been made can seem unstable, most of all where that element is among its competing phases.", "In our tests r²SCAN made most magnetic metals' net moments too large, a few by over half. A weak moment can be several times too large, and even a large one may not be real."], "caution": "Some of these results are doubtful; see the notes after them.", "structure": {"cell": {"a": 4.307, "b": 3.792, "c": 10.916}, "sites": [["Y", "2a", 0, 0, 0], ["Y", "2b", 0.5, 0, 0.2859], ["Co", "2a", 0, 0, 0.7054], ["Ga", "2b", 0.5, 0, 0.5762]], "relaxed_in": "r²SCAN", "starting_structure": "a calculated one from the Open Quantum Materials Database"}, "values": {"magnetic_order": "ferromagnetic", "kind_of_order_is_decided_in_this_method": false, "net_moment_μB_per_formula_unit": 0.75, "magnetisation_T": 0.099, "site_moments_μB": {"Y1": -0.1, "Y2": -0.18, "Co": 1.56}, "spin_polarisation_at_fermi_level_percent": -14, "list_of_orders": [{"order": "parallel spins", "energy_meV_per_magnetic_atom": 0}, {"order": "spins opposed in none of the Co–Co pairs at 3.80 Å, none at 4.30 Å and all at 5.77 Å", "energy_meV_per_magnetic_atom": 6.8}, {"order": "spins opposed in none of the Co–Co pairs at 3.80 Å, half at 4.30 Å and none at 5.77 Å", "energy_meV_per_magnetic_atom": 11.0}, {"order": "spins opposed in none of the Co–Co pairs at 3.80 Å, all at 4.30 Å and all at 5.77 Å", "energy_meV_per_magnetic_atom": 21}, {"order": "spins opposed in all of the Co–Co pairs at 3.80 Å, all at 4.30 Å and half at 5.77 Å", "energy_meV_per_magnetic_atom": 86}]}, "ground_state": {"method": "r²SCAN", "program": "dft", "energy_above_hull_meV_per_atom": 106}, "notes_on_the_results": {"notes": ["By their coarse meshes of k-points, the list's energies can be several meV off.", "The polarisation is averaged over about 0.1 eV, and is negative since it favours the minority spin.", "The magnetic order is undecided, since the lowest states are too close to rank with confidence. One of them has opposed spins and no net moment, and the values are for another.", "This is the lowest state found from 12 collinear starts. The list's distances and energies, per Co, are from rougher runs with fewer k-points, on the structure relaxed from parallel spins. With the two compared states relaxed and with the full k-points, the best other state lies 2.3 meV per Co higher. The list leaves out further states, from +23 up."]}}